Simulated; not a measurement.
{"material": "CoAl(110) on TaC(001) (rock salt structure)", "family": "metal films on conducting carbides and nitrides", "design": {"metal": "CoAl(110)", "substrate": "TaC(001)"}, "interface": "CoAl(110) on TaC(001) (rock salt structure)", "metal_structure": "caesium chloride", "model": "A clean film on a clean face, at 0 K. It is strained to a common cell with at least six of its atoms to a layer, and never to a smaller one or a multiple of that, even where the two lattices match, so it usually meets the face at many different sites. The work of adhesion is the work to part them, or twice the metal's surface energy if that is less. The contact angle follows from it by the Young–Dupré equation.", "method": "r²SCAN+rVV10 with PAW at 450 eV, in the DFT code. The learned potential PET-MAD searched for the face's reconstruction and the film's placing, and DFT relaxed the lowest that it found, with the ceramic's lower half held and the film's outer layers rigid. There is no dipole correction. Each material's crystal and surface energy, and an insulator's band edges, were calculated once beforehand, and aren't among this design's timed runs.", "check_against_measurements": {"summary": "The work of adhesion was compared with published wetting, mostly read at second hand (Samsonov 1980, Xiao 1996, Nicholas 1998, Frage 2002, and others). Nearly all is of liquid drops, whose works were divided by 0.78, the median ratio of the liquids' measured tensions to the calculated surface energies. Only six pairs on these crystals were scored, too few for a verdict. Changes between Ag, Cu, Co and Ni on TiN were 0.89 J/m² off, against 1.68 for predicting none. The one change of substrate was 2.7 J/m² off, against a single doubtful angle for Co on ZrN, so the least change is supported only for a change of metal. On TiN and TiC, Ag, Cu, Co and Sn came out 0.5 to 1.2 J/m² too high. Pairs that reacted in the laboratory or were disputed were left out, though some are allowed here, such as Co on TiC. The angle was not scored, and the height is unchecked. Those six are all on the rock salt structure. Two that were found later, Cu on Mo₂C and Ag on Ti₂SnC, were missed by 0.1 and 0.2 J/m². The second was calculated to wet fully, so its value is just twice silver's surface energy. The other structures are unchecked, as are films of Sb, Bi and compounds.", "properties": {"work of adhesion": {"bar": "missed, with an error in a change of 1.30 J/m² where at most 0.45 was allowed, on 4 independent changes where 8 were needed", "least_change_taken_as_resolved": "1.5 J/m²"}}}, "warnings": ["The film is perfectly ordered, and none of its elements is let gather at a face. Its contact angle is only formal."], "work_of_adhesion_J_per_m2": 2.85, "work_to_part_J_per_m2": 2.85, "work_to_part_before_sides_relax_J_per_m2": 4.79, "work_to_part_by_PET_MAD_J_per_m2": 2.09, "given_back_as_sides_relax_J_per_m2": {"film": 1.17, "ceramic": 0.77}, "contact_angle_degrees": 86, "metal_surface_energy_J_per_m2": 2.67, "ceramic_surface_energy_mean_of_both_faces_J_per_m2": 2.14, "first_layer_above_highest_ceramic_atom_angstrom": 2.04, "first_layer_to_nearest_ceramic_atom": {"Al–C": {"least_angstrom": 2.27, "mean_angstrom": 2.82, "film_atoms": 8, "film_atoms_near_the_least": 3, "near_means_within_angstrom": 0.35}, "Al–Ta": {"least_angstrom": 2.68, "mean_angstrom": 2.81, "film_atoms": 8, "film_atoms_near_the_least": 8, "near_means_within_angstrom": 0.35}, "Co–C": {"least_angstrom": 1.87, "mean_angstrom": 2.49, "film_atoms": 8, "film_atoms_near_the_least": 4, "near_means_within_angstrom": 0.35}, "Co–Ta": {"least_angstrom": 2.36, "mean_angstrom": 2.61, "film_atoms": 8, "film_atoms_near_the_least": 6, "near_means_within_angstrom": 0.35}}, "in_the_top_angstrom_of_a_cell_of_the_bare_face": "1 C and 1 Ta", "area_angstrom2": 89.3, "film_principal_strains": [0.0267, -0.032], "angle_as_laid_between_film_shortest_in_plane_bond_and_face_shortest_repeat_degrees": 24.4, "k_mesh": [4, 2, 1], "crystals": ["CoAl is indexed in Pm-3m, with a = 2.818 Å, as DFT relaxed it. It started from the Materials Project's entry mp-284, which PET-MAD relaxed first."], "structure_relaxed_by_PET_MAD": {"cell_angstrom": [[3.15, 6.299, 0.0], [-12.599, 3.15, 0.0], [0.0, 0.0, 26.111]], "elements": ["C", "C", "C", "C", "C", "C", "C", "C", "C", "Ta", "Ta", "Ta", "Ta", "Ta", "Ta", "Ta", "Ta", "Ta", "C", "C", "C", "C", "C", "C", "C", "C", "C", "Ta", "Ta", "Ta", "Ta", "Ta", "Ta", "Ta", "Ta", "Ta", "C", "C", "C", "C", "C", "C", "C", "C", "C", "Ta", "Ta", "Ta", "Ta", "Ta", "Ta", "Ta", "Ta", "Ta", "C", "C", "C", "C", "C", "C", "C", "C", "C", "Ta", "Ta", "Ta", "Ta", "Ta", "Ta", "Ta", "Ta", "Ta", "Al", "Al", "Al", "Al", "Al", "Al", "Al", "Al", "Co", "Co", "Co", "Co", "Co", "Co", "Co", "Co", "Al", "Al", "Al", "Al", "Al", "Al", "Al", "Al", "Co", "Co", "Co", "Co", "Co", "Co", "Co", "Co", "Al", "Al", "Al", "Al", "Al", "Al", "Al", "Al", "Co", "Co", "Co", "Co", "Co", "Co", "Co", "Co", "Al", "Al", "Al", "Al", "Al", "Al", "Al", "Al", "Co", "Co", "Co", "Co", "Co", "Co", "Co", "Co"], "positions_angstrom": [[-7.875, 4.724, 5.5], [-7.875, 7.873, 5.5], [-4.726, 4.724, 5.5], [-4.726, 7.873, 5.5], [-1.576, 4.724, 5.5], [-4.726, 1.574, 5.5], [-11.025, 4.724, 5.5], [1.574, 4.724, 5.5], [-1.576, 1.574, 5.5], [-9.45, 3.149, 5.703], [-9.45, 6.298, 5.703], [-6.3, 3.149, 5.703], [-6.3, 6.298, 5.703], [-3.15, 3.149, 5.703], [-3.15, 6.298, 5.703], [3.149, 6.298, 5.703], [-0.001, 3.149, 5.703], [-0.001, 6.298, 5.703], [-9.449, 3.15, 7.799], [-9.449, 6.299, 7.799], [-6.299, 3.15, 7.799], [-6.299, 6.299, 7.799], [-3.15, 3.15, 7.799], [-3.15, 6.299, 7.799], [0.0, 0.0, 7.799], [0.0, 3.15, 7.799], [0.0, 6.299, 7.799], [-7.874, 4.724, 7.799], [-7.874, 7.874, 7.799], [-4.724, 4.724, 7.799], [-4.724, 7.874, 7.799], [-1.575, 4.724, 7.799], [-4.724, 1.575, 7.799], [-11.024, 4.724, 7.799], [1.575, 4.724, 7.799], [-1.575, 1.575, 7.799], [-7.857, 4.726, 10.038], [-7.869, 7.88, 10.056], [-4.718, 4.74, 10.037], [-4.713, 7.883, 10.008], [-1.569, 4.725, 10.114], [-4.721, 1.585, 10.113], [-11.032, 4.734, 10.037], [1.571, 4.725, 10.009], [-1.575, 1.571, 10.035], [-9.449, 3.169, 10.008], [-9.44, 6.293, 10.01], [-6.253, 3.141, 9.998], [-6.294, 6.316, 10.003], [-3.148, 3.156, 9.992], [-3.095, 6.29, 9.985], [0.004, -0.007, 10.003], [-0.036, 3.166, 10.003], [-0.046, 6.318, 9.985], [-9.446, 3.173, 12.231], [-9.441, 6.298, 12.226], [-6.29, 3.176, 12.427], [-6.283, 6.334, 12.341], [-3.146, 3.159, 12.236], [-3.152, 6.293, 12.256], [3.147, 6.285, 12.334], [0.002, 3.14, 12.437], [0.012, 6.324, 12.258], [-7.845, 4.71, 12.152], [-7.864, 7.882, 12.196], [-4.703, 4.759, 12.181], [-4.716, 7.889, 12.118], [-1.533, 4.722, 12.4], [-4.754, 1.594, 12.41], [-11.04, 4.756, 12.152], [1.576, 4.734, 12.118], [-1.588, 1.563, 12.178], [3.95, 10.268, 14.638], [0.338, 6.654, 14.442], [-3.459, 6.002, 14.43], [0.009, 9.476, 14.4], [-3.916, 8.694, 14.624], [-7.865, 7.901, 14.842], [-4.375, 11.43, 14.8], [4.399, 7.534, 14.804], [2.663, 5.838, 14.298], [2.254, 8.563, 14.537], [-1.728, 7.72, 14.851], [1.756, 11.237, 14.847], [-2.224, 10.407, 14.561], [-6.159, 9.595, 14.157], [-5.785, 6.822, 14.309], [-6.419, 12.498, 14.146], [2.753, 4.359, 16.557], [2.355, 7.1, 16.545], [-1.561, 6.331, 16.706], [1.967, 9.822, 16.651], [-1.94, 9.139, 16.655], [-5.875, 8.305, 16.551], [-2.327, 11.865, 16.549], [-6.286, 11.056, 16.602], [0.621, 5.359, 16.613], [0.226, 8.105, 16.586], [-3.743, 7.305, 16.611], [-0.198, 10.857, 16.585], [-4.133, 10.051, 16.66], [-8.054, 9.29, 16.683], [-4.518, 12.819, 16.687], [4.161, 8.91, 16.662], [3.952, 10.269, 18.618], [0.409, 6.726, 18.618], [-3.528, 5.938, 18.618], [0.015, 9.482, 18.618], [-3.922, 8.694, 18.618], [-7.859, 7.907, 18.618], [-4.316, 11.45, 18.618], [4.346, 7.513, 18.618], [2.574, 5.742, 18.618], [2.18, 8.497, 18.618], [-1.757, 7.71, 18.618], [1.787, 11.253, 18.618], [-2.15, 10.466, 18.618], [-6.088, 9.678, 18.618], [-5.694, 6.923, 18.618], [-6.481, 12.434, 18.618], [2.771, 4.364, 20.611], [2.377, 7.119, 20.611], [-1.56, 6.332, 20.611], [1.983, 9.875, 20.611], [-1.954, 9.088, 20.611], [-5.891, 8.301, 20.611], [-2.347, 11.844, 20.611], [-6.284, 11.056, 20.611], [0.605, 5.348, 20.611], [0.212, 8.104, 20.611], [-3.725, 7.316, 20.611], [-0.182, 10.86, 20.611], [-4.119, 10.072, 20.611], [-8.056, 9.285, 20.611], [-4.513, 12.828, 20.611], [4.149, 8.891, 20.611]]}, "structure_relaxed_by_DFT": {"cell_angstrom": [[3.15, 6.299, 0.0], [-12.599, 3.15, 0.0], [0.0, 0.0, 26.111]], "elements": ["C", "C", "C", "C", "C", "C", "C", "C", "C", "Ta", "Ta", "Ta", "Ta", "Ta", "Ta", "Ta", "Ta", "Ta", "C", "C", "C", "C", "C", "C", "C", "C", "C", "Ta", "Ta", "Ta", "Ta", "Ta", "Ta", "Ta", "Ta", "Ta", "C", "C", "C", "C", "C", "C", "C", "C", "C", "Ta", "Ta", "Ta", "Ta", "Ta", "Ta", "Ta", "Ta", "Ta", "C", "C", "C", "C", "C", "C", "C", "C", "C", "Ta", "Ta", "Ta", "Ta", "Ta", "Ta", "Ta", "Ta", "Ta", "Al", "Al", "Al", "Al", "Al", "Al", "Al", "Al", "Co", "Co", "Co", "Co", "Co", "Co", "Co", "Co", "Al", "Al", "Al", "Al", "Al", "Al", "Al", "Al", "Co", "Co", "Co", "Co", "Co", "Co", "Co", "Co", "Al", "Al", "Al", "Al", "Al", "Al", "Al", "Al", "Co", "Co", "Co", "Co", "Co", "Co", "Co", "Co", "Al", "Al", "Al", "Al", "Al", "Al", "Al", "Al", "Co", "Co", "Co", "Co", "Co", "Co", "Co", "Co"], "positions_angstrom": [[-7.875, 4.724, 5.5], [-7.875, 7.873, 5.5], [-4.726, 4.724, 5.5], [-4.726, 7.873, 5.5], [-1.576, 4.724, 5.5], [-4.726, 1.574, 5.5], [-11.025, 4.724, 5.5], [1.574, 4.724, 5.5], [-1.576, 1.574, 5.5], [-9.45, 3.149, 5.703], [-9.45, 6.298, 5.703], [-6.3, 3.149, 5.703], [-6.3, 6.298, 5.703], [-3.15, 3.149, 5.703], [-3.15, 6.298, 5.703], [3.149, 6.298, 5.703], [-0.001, 3.149, 5.703], [-0.001, 6.298, 5.703], [-9.449, 3.15, 7.799], [-9.449, 6.299, 7.799], [-6.299, 3.15, 7.799], [-6.299, 6.299, 7.799], [-3.15, 3.15, 7.799], [-3.15, 6.299, 7.799], [0.0, 0.0, 7.799], [0.0, 3.15, 7.799], [0.0, 6.299, 7.799], [-7.874, 4.724, 7.799], [-7.874, 7.874, 7.799], [-4.724, 4.724, 7.799], [-4.724, 7.874, 7.799], [-1.575, 4.724, 7.799], [-4.724, 1.575, 7.799], [-11.024, 4.724, 7.799], [1.575, 4.724, 7.799], [-1.575, 1.575, 7.799], [-7.863, 4.726, 10.059], [-7.873, 7.877, 10.052], [-4.72, 4.724, 10.06], [-4.719, 7.875, 10.032], [-1.574, 4.727, 10.088], [-4.723, 1.577, 10.085], [-11.034, 4.728, 10.059], [1.571, 4.728, 10.032], [-1.579, 1.582, 10.056], [-9.452, 3.161, 10.022], [-9.445, 6.293, 10.022], [-6.267, 3.131, 9.985], [-6.292, 6.295, 10.014], [-3.15, 3.154, 9.995], [-3.11, 6.28, 9.992], [-0.006, 0.008, 10.016], [-0.03, 3.174, 9.984], [-0.038, 6.322, 9.991], [-9.45, 3.164, 12.193], [-9.445, 6.293, 12.196], [-6.302, 3.134, 12.221], [-6.286, 6.32, 12.233], [-3.149, 3.154, 12.239], [-3.151, 6.276, 12.232], [3.139, 6.286, 12.233], [0.003, 3.168, 12.234], [0.005, 6.332, 12.23], [-7.833, 4.716, 12.238], [-7.872, 7.878, 12.235], [-4.71, 4.715, 12.263], [-4.695, 7.883, 12.167], [-1.521, 4.725, 12.538], [-4.774, 1.582, 12.547], [-11.064, 4.741, 12.238], [1.551, 4.723, 12.168], [-1.592, 1.589, 12.25], [3.952, 10.255, 14.76], [0.393, 6.632, 14.569], [-3.52, 6.002, 14.559], [0.009, 9.464, 14.512], [-3.921, 8.687, 14.748], [-7.867, 7.886, 14.912], [-4.476, 11.334, 14.918], [4.498, 7.591, 14.918], [2.846, 6.003, 14.114], [2.219, 8.492, 14.706], [-1.738, 7.7, 14.896], [1.76, 11.231, 14.891], [-2.188, 10.45, 14.725], [-6.164, 9.503, 14.06], [-5.981, 6.623, 14.117], [-6.423, 12.559, 14.065], [2.749, 4.348, 16.683], [2.363, 7.068, 16.66], [-1.561, 6.317, 16.809], [1.96, 9.82, 16.764], [-1.93, 9.114, 16.767], [-5.869, 8.288, 16.675], [-2.333, 11.871, 16.665], [-6.285, 11.042, 16.791], [0.597, 5.33, 16.763], [0.222, 8.079, 16.71], [-3.717, 7.308, 16.762], [-0.193, 10.857, 16.71], [-4.118, 10.04, 16.79], [-8.046, 9.273, 16.778], [-4.524, 12.808, 16.779], [4.148, 8.895, 16.787], [3.953, 10.256, 18.745], [0.409, 6.712, 18.745], [-3.528, 5.925, 18.745], [0.016, 9.468, 18.745], [-3.922, 8.681, 18.745], [-7.858, 7.893, 18.745], [-4.315, 11.437, 18.745], [4.346, 7.5, 18.745], [2.575, 5.728, 18.745], [2.181, 8.484, 18.745], [-1.756, 7.696, 18.745], [1.787, 11.24, 18.745], [-2.15, 10.452, 18.745], [-6.087, 9.665, 18.745], [-5.693, 6.909, 18.745], [-6.48, 12.421, 18.745], [2.772, 4.35, 20.737], [2.378, 7.106, 20.737], [-1.559, 6.318, 20.737], [1.984, 9.862, 20.737], [-1.953, 9.074, 20.737], [-5.89, 8.287, 20.737], [-2.347, 11.83, 20.737], [-6.284, 11.043, 20.737], [0.606, 5.334, 20.737], [0.212, 8.09, 20.737], [-3.725, 7.303, 20.737], [-0.181, 10.846, 20.737], [-4.118, 10.059, 20.737], [-8.055, 9.271, 20.737], [-4.512, 12.815, 20.737], [4.15, 8.878, 20.737]]}, "notes_on_the_results": {"warnings": ["The ceramic's top, from which the height is taken, is at its highest Ta, and 0.25 Å above the bare face's. Of the atoms in its outer 1 Å, 7 of 9 Ta have risen by 0.13 to 0.44 Å. The rest have kept their heights within 0.1 Å."]}, "run_times": ["search of a film's placings with PET-MAD (136 atoms): 58 s on 16 vCPUs (AMD EPYC).", "r²SCAN+rVV10 relaxation of a slab, 5 runs (64 to 136 atoms): 41 to 1,286 s each on 16 vCPUs (AMD EPYC, Intel Xeon)."]}